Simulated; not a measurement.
{"formula": "LaZrCu", "space_group": "Cmcm", "property": "plasma frequency and Fermi velocity", "method": {"name": "r²SCAN", "program": "The DFT code and BoltzTraP2 26.3.1", "known_error": "In our tests on 28 metals, its plasma frequencies missed the measured ones by 13% in the median and were mostly too high, most of all in the magnets Fe and FeSn, at 1.7 and 2.6 times the measured."}, "notes": ["BoltzTraP2 interpolated the bands from 651 irreducible k-points. The sums over the Fermi surface are at 300 K, without spin–orbit coupling. The plasma frequency is Drude's, unscreened. All electrons are taken to have one mean free path λ, which isn't calculated. Correlations that make electrons heavier are left out."], "structure": {"cell": {"a": 3.468, "b": 16.193, "c": 5.056}, "sites": [["La", "4c", 0, 0.0738, 0.25], ["Zr", "4c", 0, 0.7685, 0.25], ["Cu", "4c", 0, 0.3948, 0.25]], "relaxed_in": "r²SCAN", "starting_structure": "a calculated one from the Alexandria database"}, "values": {"plasma_frequency_eV": 3.21, "rms_fermi_velocity_1e5_m_per_s": 3.33, "resistivity_times_mean_free_path_1e-16_ohm_m2": 17.1, "lowest_plasma_frequency_eV": 2.0, "highest_plasma_frequency_eV": 3.98, "resistivity_times_mean_free_path_along_best_axis_1e-16_ohm_m2": 11.9, "resistivity_times_mean_free_path_along_worst_axis_1e-16_ohm_m2": 38.8}, "ground_state": {"method": "r²SCAN", "program": "dft", "energy_above_hull_meV_per_atom": 87, "magnetic_order": "none"}, "notes_on_the_results": {"notes": ["The plasma frequency is 3.98 eV along a, 3.32 along c and 2.00 along b, with a root mean square of 3.21. On their own k-mesh, these sums have 0.84 states per eV and atom at the Fermi level.", "The resistivity times λ is 11.9 × 10⁻¹⁶ Ω m² along a, 15.3 along c and 38.8 along b, with a harmonic mean of 17.1."]}, "run_times": {"this_property": ["r²SCAN single point with band energies (6 atoms, 336 k-points, bands at 108 k-points): 11 s on 4 vCPUs (AMD EPYC).", "r²SCAN single point with band energies, 4 runs (6 atoms, 336 k-points): from 9 s (bands at 265 k-points) to 12 s (bands at 320 k-points) on 16 vCPUs (AMD EPYC), summing to 40 s.", "BoltzTraP2, band interpolation and Boltzmann transport, 3 runs (6 atoms, 6 bands): from 4 s (108 irreducible k-points) to 6 s (651 irreducible k-points) on 4 vCPUs (AMD EPYC), summing to 15 s.", "Together these used 12 vCPU-minutes."]}}